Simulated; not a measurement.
{"formula": "Fe2Sc2O7", "space_group": "Fd-3m", "property": "band gap", "method": {"name": "HSE06, without phonons or spin–orbit coupling", "program": "dft", "known_error": "In our tests HSE06 and r²SCAN disagreed on which magnets are half-metals, as on Co₂MnSi and Co₂FeSi, and we have no test of one spin's gap against measurement."}, "notes": ["Those differ slightly, which adds to the error of any difference between the runs, and can by itself fail a check.", "HSE06 exaggerates a metal's splitting of the spins, and can make a half-metal of one that really has no such gap, or no moments.", "The calculation keeps the crystal's symmetry, so it could miss a gap that needs orbitals or charges to order, or atoms to pair.", "The remaining notes are on the crystal's structure and ground state.", "r²SCAN+U can choose the wrong magnetic order, or give one to a crystal that really has none."], "caution": "The crystal's structure or ground state is in some doubt; see the notes after the results.", "values": {"band_gap_eV": 0.0, "gap_of_one_spin_eV": 3.09, "sizes_of_the_largest_moments_within_atomic_spheres_μB": {"Fe": 3.61}}, "structure": {"origin_choice": 2, "cell": {"a": 9.692}, "sites": [["Fe", "16c", 0, 0, 0], ["Sc", "16d", 0.5, 0.5, 0.5], ["O", "8b", 0.375, 0.375, 0.375], ["O", "48f", 0.3383, 0.125, 0.125]], "relaxed_in": "r²SCAN+U (U = 2.5 eV on Fe)", "starting_structure": "a guess, made by putting other elements into another crystal's structure, and relaxing or resizing it with learned potentials"}, "ground_state": {"method": "r²SCAN+U", "program": "dft", "energy_above_hull_meV_per_atom": 96, "band_gap_eV": 0.0, "magnetic_order": "ferromagnetic"}, "notes_on_the_results": {"notes": ["It is a half-metal in HSE06: the minority spin has a gap of 3.09 eV, with the Fermi level about 1.5 eV above the gap's lower edge.", "HSE06's result is from a start with a U on the d or f orbitals (but none in the result).", "From the usual start a spin shrank or turned over, and the run ended 13 meV per atom higher, with no atom moved.", "In r²SCAN+U it is a half-metal too.", "The remaining notes are on the crystal's structure and ground state.", "The Fe ions lie on a symmetry axis and, by a rough count from the net moment, may have their d level partly filled, and no run started from a Jahn–Teller distortion that alternates from ion to ion. So r²SCAN+U could have missed a gap that needs such a distortion, or an order of the orbitals or charges.", "The crystal comes out as a metal with its U, which suits insulators: a U favours moments, and an order of charges or orbitals that would open a gap can be missed."]}, "run_times": {"this_property": ["HSE06 single point with band energies (22 atoms, 4×4×4 k-mesh, bands at 2 k-points, spin-polarised): 68 s on 16 vCPUs (AMD EPYC).", "PBEsol+U single point, 6 runs (22 atoms, 16 k-points, spin-polarised): 8 to 19 s each on 4 vCPUs (AMD EPYC), summing to 76 s.", "PBEsol+U search for the lowest filling of the orbitals (22 atoms, 16 k-points, spin-polarised, light settings): 4.1 min on 4 vCPUs (AMD EPYC).", "HSE06 single point (22 atoms, 4×4×4 k-mesh, spin-polarised): 1.7 min on 16 vCPUs (AMD EPYC).", "HSE06 single point with band energies (22 atoms, 4×4×4 k-mesh, bands at 2 k-points, spin-polarised): 2.0 min on 16 vCPUs (AMD EPYC).", "Together these used 99 vCPU-minutes."]}}